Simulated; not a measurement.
{"formula": "Ti4Ta2Sn3C3", "space_group": "C2/c", "property": "Mössbauer parameters", "of": {"nucleus": "119Sn"}, "method": {"name": "r²SCAN", "program": "dft", "known_error": "In our tests its isomer shifts missed 27 measured ones by 0.12 mm/s on average, and its splittings were typically a quarter off, and too large for tin(II)."}, "notes": ["The parameters are for atoms at rest. Velocities are for the γ ray of 23.87 keV. The splitting has the sign of eQVzz, for the excited level's tabulated quadrupole moment Q of −132 mb (Stone, IAEA, INDC(NDS)-0833, 2021). A site's number counts its element's sites in the structure's order.", "The isomer shift is against CaSnO₃ or SnO₂, from the density at the nucleus by a straight line that is fitted to the measured shifts of 27 sites. How well it ranks similar crystals hasn't been tested.", "Spin–orbit coupling is left out, which can move the gradients at and beside Ta and Sn. In our tests it moved some heavy elements' by next to nothing, and Bi's in Bi₂Se₃ by over half.", "The remaining notes are on the crystal's structure and ground state.", "r²SCAN puts grey tin, the reference for Sn, about 0.1 eV per atom too far below white tin, the metal (against the real difference in Mehl et al., arXiv:2010.07168). So a metal's formation energy can be about 0.1 eV too high for each Sn atom, as our fit to measured intermetallics also finds, with a wide scatter. That changes its energy above the hull only where elemental Sn is a competing phase."], "structure": {"cell": {"a": 9.492, "b": 5.489, "c": 14.225, "beta": 102.81}, "sites": [["Ti", "8f", 0.1109, 0.0789, 0.0834], ["Ti", "8f", 0.2203, 0.0853, 0.4166], ["Ta", "8f", 0.0579, 0.4149, 0.9174], ["Sn", "4e", 0, 0.919, 0.25], ["Sn", "8f", 0.1676, 0.4155, 0.2493], ["C", "4c", 0.25, 0.25, 0], ["C", "8f", 0.0837, 0.2488, 0.5]], "relaxed_in": "r²SCAN", "starting_structure": "a calculated one from the Open Quantum Materials Database"}, "values": {"sites": {"Sn1": {"isomer_shift_mm_per_s": 1.95, "quadrupole_splitting_mm_per_s": 2.22, "Vzz_1e21_V_per_m2": -26.7, "asymmetry": 0.07, "Vzz_axis": "at 38° to its shortest bond (to Ti)"}, "Sn2": {"isomer_shift_mm_per_s": 1.96, "quadrupole_splitting_mm_per_s": 2.24, "Vzz_1e21_V_per_m2": -27.0, "asymmetry": 0.07, "Vzz_axis": "at 38° to its shortest bond (to Ti)"}}, "mean_isomer_shift_mm_per_s": 1.96}, "ground_state": {"method": "r²SCAN", "program": "dft", "energy_above_hull_meV_per_atom": 26, "magnetic_order": "none"}, "notes_on_the_results": {"notes": ["By Löwdin's projections, Sn1's valence shell holds 1.41 s and 2.91 p electrons, of which the p orbital along the axis of Vzz holds 1.22 electrons, and the two across it 0.84 each on average; Sn2's valence shell holds 1.42 s and 2.90 p electrons, of which the p orbital along the axis of Vzz holds 1.23 electrons, and the two across it 0.84 each on average. These counts move charge from anions to cations, so they compare only between sites with like neighbours, and to about 0.03 electron. In our tests such counts followed large changes of a gradient, but not always those of about 10%. In a few test crystals an s electron was worth about +3.6 mm/s of shift, and a p electron −0.4."]}, "run_times": {"this_property": ["r²SCAN single point with electric field gradients, 2 runs (24 atoms): 29 s (243 k-points) and 42 s (576 k-points) on 16 vCPUs (AMD EPYC).", "r²SCAN single point (24 atoms, 243 k-points): 35 s on 16 vCPUs (AMD EPYC).", "Together these used 28 vCPU-minutes."]}}